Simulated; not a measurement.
{"formula": "ZrSnS3", "space_group": "Pnma", "property": "relaxed structure and ground state", "method": {"name": "vdW-DF-cx", "program": "VASP 6.6.1", "in_general": "The crystal is relaxed with density functional theory in VASP, a plane-wave PAW code, using vdW-DF-cx, a nonlocal van der Waals functional, with spin. DFT starts from a learned potential's guess (PET-MAD or PET-OMat) where that lies near the starting structure, and from the starting structure too where the guess goes far. A few collinear magnetic orders are tried wherever a moment survives, and the relaxation keeps the starting symmetry unless such an order lowers it. All this is at 0 K, for perfectly ordered crystals, without zero-point energy, spin–orbit coupling or a Hubbard U. VASP gives the energies, forces and stresses, and our own optimiser moves the atoms and the cell, with the stress corrected for the finite cutoff."}, "structure": {"cell": {"a": 9.142, "b": 3.703, "c": 13.678}, "sites": [["Zr", "4c", 0.1635, 0.25, 0.0481], ["Sn", "4c", 0.0364, 0.25, 0.6706], ["S", "4c", 0.0112, 0.25, 0.8905], ["S", "4c", 0.1667, 0.25, 0.489], ["S", "4c", 0.2727, 0.25, 0.2181]], "relaxed_in": "vdW-DF-cx", "starting_structure": "a measured one from the Crystallography Open Database", "before_relaxation": {"space_group": "Pnma", "cell": {"a": 9.188, "b": 3.717, "c": 13.839}, "sites": [["Zr", "4c", 0.1638, 0.25, 0.0495], ["Sn", "4c", 0.0367, 0.25, 0.6715], ["S", "4c", 0.0123, 0.25, 0.8924], ["S", "4c", 0.1682, 0.25, 0.4918], ["S", "4c", 0.2742, 0.25, 0.2166]]}}, "values": {"volume_Å3_per_atom": 23.15, "density_g_per_cm3": 4.39, "formation_energy_eV_per_atom": -1.192, "band_gap_eV": 0.79, "least_direct_gap_eV": 0.79, "magnetic_order": "none"}, "measured": ["Measured at 295 K: a = 9.188 Å, b = 3.717 Å and c = 13.839 Å (Meetsma et al., Acta Crystallographica C, 1993; COD 2001131). The relaxed volume is 2.0% smaller. In the measured cell, the relaxed fractional coordinates put every atom within 0.05 Å of its measured place."], "notes_on_the_results": {"notes": ["Relaxed ZrSnS₃: space group Pnma, 20 atoms in the primitive cell, 23.15 Å³ per atom, 4.39 g/cm³", "Neighbours: Zr has 6 S at 2.53 to 2.59 Å [ZrS₆ octahedron, angles 86 to 94°]. Sn has 4 S (2 at 2.63, 1 at 2.75 and 1 at 3.02 Å) [SnS₄, all to one side, with angles of 79, 86, 90 and 159°; 2 more S at 3.41 Å]. S1 has 3 Zr (1 at 2.57 and 2 at 2.59 Å) and 1 Sn at 3.02 Å. S2 has 2 Zr at 2.55 Å and 1 Sn at 2.75 Å. S3 has 1 Zr at 2.53 Å and 2 Sn at 2.63 Å. The shortest Zr–Zr distance is 3.70 Å, Sn–Sn 3.70 Å and Zr–Sn 3.71 Å.", "DFT ends in this structure both from the starting structure and from a learned potential's guess.", "Formation energy: −1.192 eV per atom, from hcp Zr (space group P6_3/mmc), white Sn (space group I4_1/amd; vdW-DF-cx puts this form 56 meV per atom lower than grey Sn) and orthorhombic S₈ (space group Fddd).", "Magnetism: no moments survive from a start with parallel spins.", "Band gap (vdW-DF-cx): 0.79 eV, direct, at a point near k = (0.17, 0, 0). The conduction bands are as low at Γ, to within 0.01 eV. Here k is in the reciprocal axes of the conventional cell."]}, "run_times": {"this_calculation": ["VASP, vdW-DF-cx single point, 4 runs (20 atoms): from 75 s (12 k-points, spin-polarised, light settings) to 3.6 min (64 k-points) on 32 vCPUs, summing to 9.9 min.", "The learned potential PET-OMat, finite-difference Hessian to precondition DFT's relaxation, 4 runs (20 atoms): 10 to 13 s each on 4 vCPUs (AMD EPYC), summing to 45 s.", "VASP, vdW-DF-cx relaxation, 4 runs (20 atoms): from 3.9 min (12 k-points, 5 steps) to 6.6 min (48 k-points, 3 steps) on 32 vCPUs, summing to 21 min.", "VASP, vdW-DF-cx single point with band energies (20 atoms, 48 k-points, bands at 86 k-points): 9.8 min on 32 vCPUs (AMD EPYC).", "Together these used 22 vCPU-hours."]}}